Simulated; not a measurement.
{"formula": "Cs3Na2CuAs2", "space_group": "P6_3/mmc", "property": "refractive index and optical absorption", "method": {"name": "r²SCAN+rVV10 by independent particles, moved to HSE06's gap, without excitons, local fields, phonons or spin–orbit coupling", "program": "dft", "known_error": "In our tests on 54 crystals with direct gaps over 1.2 eV, it missed the refractive index measured below the gap by 3% on average, while Abbe numbers were about a quarter too high, and absorption near the edge was often only half the measured."}, "notes": ["The onsets share the error of HSE06's gap. In our tests on 80 compounds of Cu or Ag, HSE06 missed the measured gap by 0.35 eV on average, and was usually too narrow."], "caution": "Some of these results are doubtful; see the notes after them.", "values": {"refractive_index_at_long_wavelengths": 2.57, "electronic_permittivity": 6.59, "refractive_index_at_589_nm": 3.13, "refractive_index_at_589_nm_by_polarisation": {"across c": 2.81, "along c": 3.69}, "birefringence_at_long_wavelengths": 0.244, "birefringence_at_589_nm": 0.882, "abbe_number": null, "onset_of_direct_absorption_at_1_per_μm_eV": 1.63, "onset_above_band_gap_eV": 0.61, "onset_of_direct_absorption_at_10_per_μm_eV": 1.97, "direct_absorption_at_589_nm_per_μm": 19, "efficiency_of_an_ideal_solar_cell_0.5_μm_thick_by_direct_absorption_percent": 19.5}, "structure": {"cell": {"a": 5.558, "c": 20.328}, "sites": [["Cs", "2c", "1/3", "2/3", 0.25], ["Cs", "4f", "1/3", "2/3", 0.0512], ["Na", "4e", 0, 0, 0.1524], ["Cu", "2d", "1/3", "2/3", 0.75], ["As", "4f", "1/3", "2/3", 0.6363]], "relaxed_in": "r²SCAN+rVV10", "starting_structure": "a calculated one, made by putting other elements into a structure from the Materials Project or the Crystallography Open Database and relaxing it with the learned potential PET-OMat"}, "ground_state": {"method": "r²SCAN+rVV10", "program": "dft", "energy_above_hull_meV_per_atom": 41, "magnetic_order": "none"}, "notes_on_the_results": {"notes": ["Every transition is moved up by 0.36 eV, which makes the least direct gap 1.02 eV, as in HSE06. That is also its band gap.", "The transition across r²SCAN+rVV10's least direct gap, at Γ, is forbidden or nearly so: its Kane energy 2|p|²/m is under 0.01 eV. The first transition at that point whose mean Kane energy is 1 eV or more lies 0.95 eV higher.", "Direct absorption that is under 1 per μm, but can still matter in a thick piece, begins at the least direct gap of 1.02 eV.", "The polarisations' onsets lie close together: their spread, from where one reaches 1 per μm to where all do, is 0.08 eV.", "Up to 8 eV, the mean ε₂, smoothed by 0.1 eV, has peaks of 5.6 at 2.2 eV, 8.1 at 3.1 eV and 9.0 at 4.0 eV.", "Light of 589 nm lies above the direct gap, so the index there is the real part of a complex one, which we haven't tested and which can change fast with the wavelength. The mean index doesn't rise from 656 nm to 486, where it is 3.25 and 2.61, so it has no Abbe number.", "Sunlight (AM1.5G) offers 47.1 mA/cm² above the band gap of 1.02 eV, of which a film 500 nm thick on a mirror, with no reflection at its front, absorbs 29.5. With only the radiative loss of a perfect absorber with that gap, a film's efficiency would be 19.5%.", "Spin–orbit coupling, which is left out, narrows the band gap by 0.08 eV, and may move the onsets by as much.", "The remaining notes are on the crystal's structure and ground state.", "At its size, the gap in r²SCAN+rVV10 is typically 20 to 40% too narrow, by our tests, and can be under half the real one."]}, "run_times": {"this_property": ["HSE06 single point with band energies (16 atoms, 50 k-points, bands at 4 k-points): 21 s on 32 vCPUs (AMD EPYC).", "r²SCAN+rVV10 single point with independent-particle optics (16 atoms, 98 k-points, 187 bands, k·p interpolation between the k-points): 2.2 min on 4 vCPUs (Intel Xeon).", "r²SCAN+rVV10 single point with independent-particle optics (16 atoms, 98 k-points, 1 k-point for the optics, 27 empty bands): 71 s on 4 vCPUs (Intel Xeon).", "Together these used 25 vCPU-minutes."]}}